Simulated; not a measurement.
{"formula": "PrSbO4", "space_group": "P2_1/c", "property": "refractive index and optical absorption", "method": {"name": "r²SCAN by independent particles, moved to HSE06's gap, without excitons, local fields, phonons or spin–orbit coupling", "program": "our DFT code"}, "notes": ["If p, d or f levels of Sb form a band edge, spin–orbit coupling mixes them, which can brighten a weak or forbidden transition, though not one that parity forbids, and can shrink the spread between polarisations. The 4f electrons of Pr are held in the core, so every transition from or to them is missing, and the real crystal can absorb light below these onsets.", "The remaining notes are on the crystal's structure and ground state.", "Pr is calculated as trivalent, with its 4f electrons held in the core, so their moment and levels are left out. Its PAW file is pslibrary's, regenerated with an added f projector that was set by agreement with VASP.", "Pr's filled 4f level can really lie above the anions' bands, and narrow the gap greatly.", "The gap in r²SCAN is usually too narrow, unless a real 4f level lies inside it.", "The ground state's values with spin–orbit coupling are our DFT code's without it, plus the changes that VASP finds in r²SCAN, since our DFT code can't add it with our PAW files that hold 4f electrons in the core."], "caution": "The crystal's structure or ground state is in some doubt; see the notes after the results.", "structure": {"cell": {"a": 7.696, "b": 5.564, "c": 7.724, "beta": 100.81}, "sites": [["Pr", "4e", 0.1532, 0.2262, 0.4014], ["Sb", "4e", 0.3361, 0.7322, 0.1999], ["O", "4e", 0.1212, 0.5246, 0.1735], ["O", "4e", 0.1721, 0.5052, 0.6321], ["O", "4e", 0.333, 0.6472, 0.9467], ["O", "4e", 0.4412, 0.0872, 0.7936]], "relaxed_in": "r²SCAN", "starting_structure": "a calculated one from the Materials Project"}, "values": {"refractive_index_at_long_wavelengths": 1.97, "electronic_permittivity": 3.88, "refractive_index_at_589_nm": 2.01, "refractive_index_at_589_nm_by_polarisation": {"at 12° from a": 1.98, "at 23° from c": 2.01, "along b": 2.03}, "birefringence_at_long_wavelengths": 0.047, "birefringence_at_589_nm": 0.048, "abbe_number": 36, "onset_of_direct_absorption_at_1_per_μm_eV": 4.36, "onset_above_band_gap_eV": 0.28, "onset_of_direct_absorption_at_10_per_μm_eV": 5.12, "direct_absorption_at_589_nm_per_μm": 0, "efficiency_of_an_ideal_solar_cell_0.5_μm_thick_by_direct_absorption_percent": 0.0}, "ground_state": {"method": "r²SCAN", "program": "our DFT code", "energy_above_hull_meV_per_atom": 0, "magnetic_order_without_4f_moments": "none"}, "notes_on_the_results": {"notes": ["Every transition is moved up by 1.00 eV, which makes the least direct gap 4.12 eV, as in HSE06. The band gap in HSE06 is 4.08 eV, and without phonons nothing is absorbed between the two.", "The transition across r²SCAN's least direct gap, at Γ, is weak: its Kane energy 2|p|²/m is 0.26 eV, as a mean over polarisations. The first transition at that point whose mean Kane energy is 1 eV or more lies 0.23 eV higher.", "Some polarisation reaches 1 per μm at 4.20 eV, and at 4.47 eV all of them do, a spread of 0.27 eV. The first polarisation lies along b and the last perpendicular to the bc plane, 90° apart.", "Up to 11 eV, the mean ε₂, smoothed, has a peak of 6.2 at 9.8 eV.", "The onsets share the error of HSE06's gap. In our tests on crystals other than halides to which it gave 4 to 6 eV, HSE06 missed 14 measured band gaps by 0.4 eV on average, nearly always too narrow, and 28 edges of absorption by as much, either way.", "The remaining notes are on the crystal's structure and ground state.", "Only estimates put some other structures of this formula higher, so one may still be lower. They rest partly on a stored DFT result in our DFT code's r²SCAN+rVV10, shifted by a fit to the scale of our DFT code's r²SCAN, and partly on a structure that a learned potential relaxed, and DFT didn't."], "on_the_method": {"known_error": "We have no test with 4f electrons held in the core, and in our tests on 54 other crystals with direct gaps over 1.2 eV, it missed the refractive index measured below the gap by 3% on average."}}, "run_times": {"this_property": ["Our DFT code, HSE06 single point with band energies (24 atoms, 18 k-points, bands at 7 k-points): 3.0 min on 16 vCPUs (AMD EPYC).", "Our DFT code, r²SCAN single point with independent-particle optics, 2 runs (24 atoms, 54 k-points): 41 s (1 k-point for the optics, 58 empty bands) and 16 min (91 empty bands) on 4 vCPUs (AMD EPYC).", "Together these used 1.9 vCPU-hours."]}}